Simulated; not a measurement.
{"formula": "Ca4TaN4", "space_group": "P-1", "property": "phonon spectrum", "method": {"name": "harmonic phonons by finite displacements in r²SCAN", "program": "The DFT code for the forces and phonopy 4.13 for the interpolation, with our own scripts for the force constants and sums", "known_error": "In our tests on crystals that r²SCAN makes magnetic metals, the highest optical frequency at Γ, without any longitudinal shift, was typically 4% from the measured one and at worst 19% (12 crystals), but it gave a stable ferromagnet (hcp Co) a large imaginary mode in two programs."}, "notes": ["The force constants are from frozen waves at 8 distinct wavevectors, on a superlattice that is at least 12 Å across. The softest waves were calculated again with more k-points.", "The sums over the modes are given whether or not the crystal survives to each temperature, and leave out anharmonicity, thermal expansion and the spins' part.", "The k-points can move a metal's low modes far: in our tests a denser mesh raised one by half in one metal, and made a large imaginary one real in another.", "The spectrum is that of this magnetic state, and weak moments that the real metal lacks could hide an instability.", "An instability that the Fermi surface causes between the calculated wavevectors could be missed, as could a weak one to a uniform strain.", "The Debye temperature is that of a Debye spectrum with the same mean frequency, and can lie far from the usual one, which rests on the sound waves.", "The dispersion's lines are in the reciprocal axes of the conventional cell, and run from Γ up to the wave that doubles the primitive cell. A point with * is interpolated, which is least sure for the lowest branches, and can make a real mode imaginary. Without the LO–TO splitting, its longitudinal modes may be too low at ζ = 0, and any interpolated point is less sure.", "Wavevectors q are in the reciprocal axes of the conventional cell.", "The values leave out spin–orbit coupling.", "The remaining notes are on the crystal's structure and ground state.", "r²SCAN can choose the wrong magnetic order, or give one to a crystal that really has none."], "caution": "Some of these results are doubtful; see the notes after them.", "structure": {"cell": {"a": 6.036, "b": 6.044, "c": 9.164, "alpha": 72.17, "beta": 82.17, "gamma": 69.2}, "sites": [["Ca", "2i", 0.2401, 0.4537, 0.1017], ["Ca", "2i", 0.2565, 0.8832, 0.3044], ["Ca", "2i", 0.2377, 0.2637, 0.5125], ["Ca", "2i", 0.2554, 0.0336, 0.9198], ["Ta", "2i", 0.2809, 0.6512, 0.7386], ["N", "2i", 0.0256, 0.7872, 0.8766], ["N", "2i", 0.166, 0.6602, 0.5489], ["N", "2i", 0.4728, 0.3278, 0.8709], ["N", "2i", 0.4817, 0.8631, 0.7017]], "relaxed_in": "r²SCAN", "starting_structure": "a calculated one from the Open Quantum Materials Database"}, "values": {"has_imaginary_modes": false, "highest_frequency_cm-1": 796, "optical_frequencies_at_gamma_cm-1": [89, 98, 108, 122, 136, 150, 151, 161, 164, 169, 181, 185, 187, 188, 194, 215, 217, 221, 233, 236, 246, 250, 257, 266, 275, 276, 281, 301, 303, 309, 319, 322, 339, 350, 353, 363, 377, 380, 399, 411, 413, 442, 450, 575, 587, 595, 599, 643, 648, 782, 787], "frequencies_at_zone_boundary_cm-1": {"q = (0, 0, 1/2)": [28, 57, 64, 74, 106, 113, 122, 129, 142, 156, 158, 164, 168, 176, 179, 183, 199, 207, 214, 214, 222, 233, 236, 239, 246, 263, 268, 278, 286, 292, 296, 297, 311, 317, 317, 331, 357, 360, 367, 372, 399, 408, 409, 415, 443, 451, 584, 585, 594, 601, 650, 694, 782, 796], "q = (1/2, 0, 0)": [58, 84, 90, 101, 116, 117, 126, 143, 145, 154, 155, 162, 167, 180, 181, 192, 205, 207, 214, 215, 220, 228, 232, 240, 245, 260, 263, 268, 276, 282, 288, 293, 306, 310, 319, 343, 354, 365, 379, 383, 395, 400, 422, 427, 440, 445, 574, 594, 619, 629, 654, 669, 782, 785], "q = (0, 1/2, 1/2)": [73, 82, 90, 101, 117, 118, 138, 139, 146, 150, 156, 167, 169, 171, 175, 192, 193, 202, 210, 218, 226, 230, 237, 241, 247, 252, 261, 262, 273, 278, 284, 302, 307, 308, 311, 335, 351, 368, 381, 388, 392, 402, 413, 431, 445, 449, 588, 591, 615, 616, 629, 691, 782, 788], "q = (1/2, 1/2, 1/2)": [75, 84, 104, 107, 112, 113, 119, 131, 134, 136, 150, 151, 160, 163, 169, 178, 181, 190, 201, 217, 220, 222, 233, 238, 245, 257, 265, 270, 281, 283, 294, 306, 308, 315, 330, 334, 364, 364, 377, 392, 396, 409, 420, 421, 449, 463, 584, 590, 625, 630, 637, 668, 785, 788], "q = (1/2, 1/2, 0)": [75, 93, 101, 106, 109, 111, 117, 130, 138, 138, 140, 152, 160, 167, 169, 176, 182, 191, 210, 211, 222, 222, 230, 234, 250, 254, 260, 265, 285, 295, 301, 302, 310, 314, 325, 334, 355, 373, 374, 393, 400, 400, 422, 427, 457, 466, 580, 593, 618, 634, 639, 660, 784, 787], "q = (1/2, 0, 1/2)": [82, 88, 98, 105, 116, 126, 134, 135, 145, 146, 156, 157, 162, 169, 194, 194, 200, 203, 209, 214, 223, 226, 237, 239, 246, 248, 261, 274, 275, 284, 287, 287, 307, 307, 317, 338, 364, 371, 377, 395, 398, 403, 418, 421, 437, 441, 579, 580, 616, 634, 653, 672, 784, 787], "q = (0, 1/2, 0)": [84, 87, 91, 107, 114, 120, 125, 131, 142, 145, 148, 153, 180, 180, 186, 194, 198, 200, 210, 218, 220, 225, 231, 239, 247, 250, 265, 273, 277, 280, 283, 300, 302, 307, 313, 326, 364, 368, 370, 385, 391, 409, 414, 434, 440, 464, 584, 595, 600, 618, 662, 664, 784, 785]}, "dispersion_cm-1": {"(ζ, 0, 0)": {"ζ = 0": [0, 0, 0, 89, 98, 108, 122, 136, 150, 151, 161, 164, 169, 181, 185, 187, 188, 194, 215, 217, 221, 233, 236, 246, 250, 257, 266, 275, 276, 281, 301, 303, 309, 319, 322, 339, 350, 353, 363, 377, 380, 399, 411, 413, 442, 450, 575, 587, 595, 599, 643, 648, 782, 787], "ζ = 1/4*": [35, 44, 87, 103, 108, 117, 118, 129, 145, 149, 161, 163, 172, 180, 182, 190, 196, 199, 209, 214, 220, 230, 238, 243, 251, 258, 262, 274, 276, 280, 293, 300, 307, 314, 323, 344, 347, 367, 370, 376, 388, 404, 409, 428, 437, 447, 575, 590, 608, 622, 637, 658, 781, 788], "ζ = 1/2": [58, 84, 90, 101, 116, 117, 126, 143, 145, 154, 155, 162, 167, 180, 181, 192, 205, 207, 214, 215, 220, 228, 232, 240, 245, 260, 263, 268, 276, 282, 288, 293, 306, 310, 319, 343, 354, 365, 379, 383, 395, 400, 422, 427, 440, 445, 574, 594, 619, 629, 654, 669, 782, 785]}, "(0, ζ, 0)": {"ζ = 0": [0, 0, 0, 89, 98, 108, 122, 136, 150, 151, 161, 164, 169, 181, 185, 187, 188, 194, 215, 217, 221, 233, 236, 246, 250, 257, 266, 275, 276, 281, 301, 303, 309, 319, 322, 339, 350, 353, 363, 377, 380, 399, 411, 413, 442, 450, 575, 587, 595, 599, 643, 648, 782, 787], "ζ = 1/4*": [42, 49, 84, 102, 108, 117, 126, 135, 137, 152, 156, 160, 165, 176, 180, 193, 194, 199, 207, 214, 225, 233, 238, 245, 247, 257, 264, 268, 274, 278, 294, 301, 308, 314, 319, 337, 356, 361, 368, 372, 393, 405, 414, 424, 442, 451, 585, 592, 600, 612, 636, 660, 784, 786], "ζ = 1/2": [84, 87, 91, 107, 114, 120, 125, 131, 142, 145, 148, 153, 180, 180, 186, 194, 198, 200, 210, 218, 220, 225, 231, 239, 247, 250, 265, 273, 277, 280, 283, 300, 302, 307, 313, 326, 364, 368, 370, 385, 391, 409, 414, 434, 440, 464, 584, 595, 600, 618, 662, 664, 784, 785]}, "(0, 0, ζ)": {"ζ = 0": [0, 0, 0, 89, 98, 108, 122, 136, 150, 151, 161, 164, 169, 181, 185, 187, 188, 194, 215, 217, 221, 233, 236, 246, 250, 257, 266, 275, 276, 281, 301, 303, 309, 319, 322, 339, 350, 353, 363, 377, 380, 399, 411, 413, 442, 450, 575, 587, 595, 599, 643, 648, 782, 787], "ζ = 1/4*": [16, 35, 59, 71, 98, 115, 121, 136, 143, 155, 159, 163, 171, 178, 183, 185, 198, 202, 208, 215, 222, 236, 238, 240, 247, 262, 265, 276, 283, 285, 298, 301, 311, 318, 320, 335, 351, 361, 364, 374, 389, 404, 411, 413, 442, 451, 580, 586, 594, 600, 641, 675, 782, 792], "ζ = 1/2": [28, 57, 64, 74, 106, 113, 122, 129, 142, 156, 158, 164, 168, 176, 179, 183, 199, 207, 214, 214, 222, 233, 236, 239, 246, 263, 268, 278, 286, 292, 296, 297, 311, 317, 317, 331, 357, 360, 367, 372, 399, 408, 409, 415, 443, 451, 584, 585, 594, 601, 650, 694, 782, 796]}}, "density_of_states": {"bin_width_cm-1": 40, "percent_of_modes": [0, 3, 8, 10, 11, 10, 11, 10, 4, 8, 6, 3, 0, 0, 4, 4, 3, 0, 0, 4]}, "mean_frequency_cm-1": 308, "mean_frequency_by_element_cm-1": {"Ca": 209, "Ta": 179, "N": 439}, "debye_temperature_of_the_mean_frequency_K": 591, "widest_gap_cm-1": 106, "branch_groups": [{"branches": 46, "range_cm-1": [0, 466], "kinetic_energy_percent": {"Ca": 52, "N": 36, "Ta": 12}}, {"branches": 6, "range_cm-1": [572, 694], "kinetic_energy_percent": {"N": 91}}, {"branches": 2, "range_cm-1": [780, 796], "kinetic_energy_percent": {"N": 99}}], "zero_point_energy_meV_per_atom": 57.3, "vibrational_free_energy_meV_per_atom": {"50 K": 57, "100 K": 55, "200 K": 45, "298 K": 26, "600 K": -69, "1000 K": -252}, "vibrational_entropy_J_per_K_mol_atoms": {"50 K": 1.3, "100 K": 5.4, "200 K": 14.5, "298 K": 22.0, "600 K": 37.5, "1000 K": 49.8}, "isochoric_heat_capacity_J_per_K_mol_atoms": {"50 K": 3.1, "100 K": 9.3, "200 K": 16.9, "298 K": 20.3, "600 K": 23.5, "1000 K": 24.4}, "isochoric_specific_heat_at_298_K_J_per_g_K": 0.46, "mean_on_site_force_constant_N_per_m": {"Ca": 116, "Ta": 580, "N": 184}, "rms_displacement_along_one_axis_at_298_K_Å": {"Ca": 0.089, "Ta": 0.066, "N": 0.092}, "rms_displacement_along_one_axis_at_0_K_Å": {"Ca": 0.048, "Ta": 0.028, "N": 0.059}, "rms_displacement_by_axis_at_298_K_Å": {"Ca": {"a": 0.087, "b": 0.09, "c": 0.09}, "Ta": {"a": 0.064, "b": 0.069, "c": 0.068}, "N": {"a": 0.092, "b": 0.092, "c": 0.09}}}, "ground_state": {"method": "r²SCAN", "program": "dft", "energy_above_hull_meV_per_atom": 0, "magnetic_order": "ferromagnetic", "kind_of_order_is_decided_in_this_method": false}, "notes_on_the_results": {"notes": ["With so small a gap the electrons are smeared by 0.15 eV, as a metal's are, which can put some of them across it.", "The band gap in r²SCAN is too small for Born charges, so the LO–TO splitting is left out near Γ, and the top of each band of modes may be too low. So may the highest frequency, and any gap between the bands may be too wide or not be real.", "The zone's boundary is listed only where a wave doubles the cell. The softest mode there has 54% of its kinetic energy on Ca, 34% on Ta and 13% on N. Ca moves furthest.", "It's calculated as a metal, without LO–TO splitting, so if the real crystal has a gap, the top of each band of modes may be too low.", "The forces are those of its calculated ferromagnetic order at 0 K.", "The remaining notes are on the crystal's structure and ground state.", "The magnetic order is undecided, since a rougher run with opposed spins, which are slight within the atomic spheres, ended near or below parallel spins and wasn't followed up.", "In r²SCAN, a gap as narrow as this crystal's is often half the real one, or less."]}, "run_times": {"this_property": ["r²SCAN single point, 272 runs (spin-polarised): from 24 s (18 atoms, 144 k-points) to 4.8 min (36 atoms, 192 k-points) on 16 vCPUs, summing to 7.5 h.", "phonopy, phonon spectrum and thermal properties from given force constants (18 atoms): 2 s on 4 vCPUs (AMD EPYC).", "phonopy, phonon density of states from given force constants (18 atoms): 2 s on 4 vCPUs (AMD EPYC).", "phonopy, phonon dispersion from given force constants (18 atoms): 2 s on 4 vCPUs (AMD EPYC).", "Together these used 120 vCPU-hours."]}}